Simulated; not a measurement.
{"formula": "AgPdInO4", "space_group": "Imma", "property": "Bader charges", "method": {"name": "r²SCAN, with Bader's analysis of the density", "program": "our DFT code", "known_error": "In our tests on over 100 crystals, our DFT code's and VASP's mean charges of an element differed by 0.01 e in the median, and by about 0.3 e at most, in perchlorates, where our DFT code's match a calculation with all the electrons."}, "notes": ["Sites are numbered by element in the order of the structure's list, and are given only where an element's atoms differ by 0.05 e or more.", "A Bader charge is not an oxidation state: in a salt it's usually smaller, and in an alloy it also counts how the atoms share the space.", "Our own script averages the atoms' charges, and gives any maximum of the density on a bond between two like atoms of a non-metal or metalloid to those atoms.", "The remaining notes are on the crystal's structure and ground state.", "r²SCAN puts Cu's and Ag's filled d levels too high, so such a compound's gap is typically 0.8 to 1.5 eV too narrow, and can close."], "structure": {"cell": {"a": 6.193, "b": 6.57, "c": 9.075}, "sites": [["Ag", "4e", 0, 0.25, 0.6389], ["Pd", "4c", 0.25, 0.25, 0.25], ["In", "4a", 0, 0, 0], ["O", "8h", 0, 0.0499, 0.242], ["O", "8i", 0.2257, 0.25, 0.027]], "relaxed_in": "r²SCAN", "starting_structure": "a calculated one from the Alexandria database"}, "values": {"mean_charges_e": {"Ag": 0.73, "Pd": 1.45, "In": 1.93, "O": -1.03}, "charges_of_unlike_sites_e": {"O1": -0.95, "O2": -1.1}, "mean_basin_volumes_Å3": {"Ag": 20.1, "Pd": 11.4, "In": 12.2, "O": 12.1}}, "ground_state": {"method": "r²SCAN", "program": "our DFT code", "energy_above_hull_meV_per_atom": 74, "magnetic_order": "none"}, "run_times": {"this_property": ["Our DFT code, r²SCAN single point with Bader charges (14 atoms, 192 k-points): 18 s on 4 vCPUs (AMD EPYC)."]}}